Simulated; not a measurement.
{"formula": "TbN", "space_group": "Fm-3m", "property": "the elastic constants, and the bulk, shear and Young's moduli", "method": {"name": "small strains, starting from the crystal as relaxed in BLYP", "program": "our DFT code", "run_in": "BLYP", "as_run": ["Our DFT code strained the relaxed crystal, in BLYP."], "in_general": "The cell is strained slightly along each independent direction, its atoms are relaxed, and the elastic constants are read from the stresses, in the ground state's own method and magnetic order. The moduli are Hill's means for a dense polycrystal at 0 K. They say how a perfect crystal gives at first, and nothing of when it yields or breaks. Our DFT code, VASP or ABINIT gives the forces and stresses, and our own scripts fit the constants to them. Outside our DFT code they also relax the atoms, and they correct VASP's stress for its cutoff.", "caveats": ["Our PAW files hold the 4f electrons of Tb in the core, as those of a trivalent ion, so its 4f moments and levels are left out unless a method treats that shell by name."]}, "notes": ["Our DFT code strained the relaxed crystal, in BLYP."], "values": {"bulk_modulus_in_GPa": 149, "shear_modulus_in_GPa": 113, "Young's_modulus_in_GPa": 271}, "structure": {"cell": {"a": 5.002}, "sites": [["Tb", "4a", 0, 0, 0], ["N", "4b", 0.5, 0.5, 0.5]], "relaxed_in": "BLYP", "starting_structure": "a measured one from the Crystallography Open Database"}, "notes_on_the_results": {"notes": ["Elastic constants in GPa (atoms relaxed under strains of about 1%): C₁₁ = 292, C₁₂ = 78.2, C₄₄ = 117.", "A polycrystal, by Hill's mean: bulk modulus 149 GPa, shear modulus 113 GPa, Young's modulus 271 GPa, Poisson's ratio 0.20."]}, "run_times": {"this_calculation": ["Our DFT code, BLYP relaxation in a fixed cell for the elastic constants, 2 runs (2 atoms, 23×23×23 k-mesh, 1 step): 3 s each on 16 vCPUs (AMD EPYC)."]}}